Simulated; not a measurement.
{"formula": "GdTbAg2S4", "space_group": "Cmm2", "property": "relaxed structure and formation energy", "method": {"name": "r²SCAN", "program": "our DFT code", "known_error": "On compounds of trivalent lanthanides with 4f in the core in our tests, it missed measured volumes by 1.5% and five formation enthalpies by 0.1 eV per atom on average. Its competing phases and elements may have used any of our builds. Put on one zero, their energies agreed within 0.13 meV per atom in nine of ten, but about one magnetic run in fifty ended in another state."}, "notes": ["A learned potential took the relaxation's first steps, and DFT finished it. No distortion of lower symmetry was looked for, except any that an order of spins or orbitals brings, so the crystal may be unstable against one.", "The hull is built from a list of measured and predicted phases of these elements, in the same method. Most of those were relaxed by a learned potential and then loosely by DFT, which in a few left the potential's cell as it was.", "A label such as S1 counts that element's sites, in the structure's order.", "Our list of phases has no other structure of this formula, so none was compared.", "Tb is calculated as trivalent, with its 4f electrons held in the core, so their moment and levels are left out. Its PAW file is pslibrary's, regenerated with an added f projector that was set by agreement with VASP.", "Holding 4f in the core leaves false steps in formation energy from one lanthanide to the next. The energy above the hull mostly cancels these steps. A frozen 4f shell overstates the lanthanides' contraction. In our r²SCAN tests against measured cells, insulators' volumes were typically 2% too large with Pr or Nd and 1 to 2% too small with Dy to Tm, against 0.5% too large with Y, La or Lu.", "Its gap is called direct or indirect in the zone of the magnetic cell, which is twice as large as the crystal's primitive cell and folds its bands.", "The gap in r²SCAN is typically 20 to 30% too narrow, by our tests.", "r²SCAN can choose the wrong magnetic order, or give one to a crystal that really has none."], "structure": {"cell": {"a": 9.284, "b": 9.293, "c": 4.128}, "sites": [["Ag", "4c", 0.25, 0.25, 0], ["Gd", "2a", 0, 0, 0.2346], ["Tb", "2b", 0, 0.5, 0.7681], ["S", "4d", 0.2017, 0, 0.7372], ["S", "4e", 0, 0.3004, 0.2637]], "relaxed_in": "r²SCAN", "before_relaxation": {"source": "a calculated one from the Open Quantum Materials Database", "space_group": "Cmm2", "cell": {"a": 9.295, "b": 9.298, "c": 4.149}, "sites": [["Ag", "4c", 0.25, 0.25, 0], ["Gd", "2a", 0, 0, 0.2251], ["Tb", "2b", 0, 0.5, 0.7749], ["S", "4d", 0.201, 0, 0.7317], ["S", "4e", 0, 0.2997, 0.2683]]}}, "values": {"formation_energy_eV_per_atom": -1.55, "energy_above_hull_meV_per_atom": 0, "band_gap_eV": 1.65, "gap_is_direct": true, "least_direct_gap_eV": 1.65, "density_g_per_cm3": 6.16, "volume_Å3_per_atom": 22.26, "magnetic_order_without_the_4f_moments_of_Tb": "antiferromagnetic", "kind_of_order_is_decided_in_this_method": true, "net_moment_without_the_4f_moments_of_Tb_μB_per_formula_unit": 0.0, "dimensions_of_bonding": 3, "is_polar": true, "nearest_neighbours_Å": {"Ag–S": 2.6, "Tb–S": 2.76, "Gd–S": 2.78}, "neighbours": {"Ag": "4 S (2 at 2.60 and 2 at 2.61 Å), 2 Tb at 3.42 Å and 2 Gd at 3.42 Å", "Gd": "6 S (2 at 2.78 and 4 at 2.79 Å) and 4 Ag at 3.42 Å [GdS₆ octahedron, angles 84 to 96°]", "Tb": "6 S (2 at 2.76, 2 at 2.77 and 2 at 2.79 Å) and 4 Ag at 3.42 Å [TbS₆ octahedron, angles 83 to 96°]", "S1": "2 Ag at 2.60 Å, 1 Tb at 2.77 Å and 2 Gd at 2.78 and 2.79 Å", "S2": "2 Ag at 2.61 Å, 2 Tb at 2.76 and 2.79 Å and 1 Gd at 2.79 Å"}, "lowest_mixture_of_other_formulas": [{"formula": "GdAgS2", "space_group": "P4_32_12", "share_of_atoms": 0.5, "formation_energy_eV_per_atom": -1.529, "structure_is_from": "the Materials Project"}, {"formula": "TbAgS2", "space_group": "P-42_1m", "share_of_atoms": 0.5, "formation_energy_eV_per_atom": -1.567, "structure_is_by_analogy": true}], "energy_above_that_mixture_meV_per_atom": -2}, "notes_on_the_results": {"notes": ["Through its 4 S, Ag shares edges with 2 Gd and 2 Tb, and corners with 4 Ag (Ag–S–Ag 126°), 2 Gd and 2 Tb. Through its 6 S, Gd shares edges with 4 Ag and 2 Gd, and corners with 4 Ag and 8 Tb. Through its 6 S, Tb shares edges with 4 Ag and 2 Tb, and corners with 4 Ag and 8 Gd.", "The formation energy is relative to fcc Ag, ferromagnetic hcp Gd, hcp Tb (taken without spin, though weak 5d moments would lower that metal by about 20 meV per atom in r²SCAN with 4f frozen) and orthorhombic S₈."]}, "run_times": {"relaxation_and_ground_state": ["The learned potential PET-OMat, first guess at the structure, which DFT may not use (8 atoms): 6 s on 4 vCPUs (Intel Xeon).", "Our DFT code, r²SCAN single point, 12 runs (spin-polarised): from 14 s (8 atoms, 45 k-points, light settings) to 52 s (8 atoms, 192 k-points) on 4 vCPUs (Intel Xeon), summing to 5.3 min.", "Our DFT code, r²SCAN single point (16 atoms, 96 k-points, spin-polarised): 18 s on 16 vCPUs (Intel Xeon).", "Our DFT code, r²SCAN relaxation (8 atoms, 48 k-points, spin-polarised, 5 steps): 42 s on 4 vCPUs (Intel Xeon).", "Our DFT code, r²SCAN single point with band energies, 2 runs (16 atoms, 96 k-points, spin-polarised): 44 s (bands at 4 k-points) and 74 s (bands at 52 k-points) on 16 vCPUs (Intel Xeon).", "Together these used 61 vCPU-minutes."]}}